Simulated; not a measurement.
{"formula": "AcScF6", "space_group": "R-3", "property": "point defect", "of": {"defect": "Zr on Ac's site"}, "method": {"name": "r²SCAN supercell at one k-point, searched from several starting structures in PBEsol, corrected for its size, and set against HSE06's band edges", "program": "VASP 6.6.1, with our DFT code for the band edges and the permittivity, and pydefect 0.10.1 for the correction", "known_error": "Twenty donors' levels were 0.15 eV from measured ones on average, but the seven deeper than 0.1 eV were 0.4 off and the worst 1.4; formation energies were 0.5 eV off for Schottky and Frenkel pairs, nearly all in halides, and a like calculation of neutral oxygen vacancies was 0.8 eV off."}, "notes": ["Charges from +1 to −3 were calculated, in a supercell of 48 atoms whose images lie 10.6 Å apart. There, at one mean-value k-point, away from Γ, VASP relaxed 17 defect structures with PBEsol, and then, with r²SCAN, the best at each charge that the defect held. A relaxation stops, often at its first step in the second functional, once it is predicted to gain under 4 meV more in the first or 8 meV in the second, and that gain is counted. One that runs out of steps may have up to 50 meV left. The size correction (after Kumagai and Oba) uses a static permittivity of 6.7 to 7.2 by axis.", "The band edges are HSE06's, by our DFT code, 9.0 eV apart. Aligned by the mean electrostatic potential, HSE06's valence-band top lies 1.04 eV below r²SCAN's, and its conduction-band bottom 0.19 eV above r²SCAN's, whose gap is 7.80 eV with the supercell's settings. These values leave out spin–orbit coupling, which narrows the ground state's gap by 0.09 eV. Unless it is said below, a deep level stays put while those edges move, so its depth changes by that edge's shift.", "Each charge's spin was chosen at a k-point that splits degenerate levels, and in PBEsol unless another came close there, so a higher one may be the true one. Only the nearest neighbours are listed, so longer bonds may be left out.", "The remaining notes are on the crystal's structure and ground state.", "The gap of a halide in r²SCAN is typically 25 to 35% too narrow, by our tests."], "caution": "Some of these results are doubtful; see the notes after them.", "values": {"stable_charges": null, "transition_levels": null, "formation_energy_with_fermi_level_at_valence_band_top_eV": null, "formation_energy_with_fermi_level_in_mid_gap_eV": null}, "structure": {"cell": {"a": 6.074, "c": 15.434}, "sites": [["Sc", "3a", 0, 0, 0], ["Ac", "3b", 0, 0, 0.5], ["F", "18f", 0.0327, 0.4415, 0.7424]], "relaxed_in": "r²SCAN", "starting_structure": "a calculated one from the Alexandria database"}, "ground_state": {"method": "r²SCAN", "program": "our DFT code", "energy_above_hull_meV_per_atom": 115, "magnetic_order": "none"}, "notes_on_the_results": {"notes": ["The defect's levels aren't settled, since at a charge of +1 and −3 the whole cell rearranged. Started from the same rearrangement, the perfect supercell gains nothing that matters in PBEsol, so the rearrangement is the defect's own, and reaches too far for this cell.", "The study goes on without counting those runs of the defect, so none of the numbers below is settled. That leaves no calculated state at a charge of +1 and −3, though one there may be stable. It may lie far lower, so any formation energy below may be far too high, and any charge beyond those that were calculated is a guess. As the Fermi level rises through the gap, the defect's charge goes from 0 to −1. (0/−1) lies 8.60 eV above the valence-band top and 0.44 eV below the conduction-band bottom.", "At a charge of 0, with one unpaired electron and 87% of the atoms' spin on one Zr, it has 6 F at 2.12 to 2.15 Å, where Ac had 6 F at 2.42 Å. At a charge of −1, with two unpaired electrons and 62% of the atoms' spin on one Zr, it has 6 F at 2.18 Å, where Ac had 6 F at 2.42 Å.", "Formation energy, not settled: 0.19 eV with the Fermi level in mid-gap (0.19 eV at the valence-band top and −0.25 eV at the conduction-band bottom), under the conditions of growth that favour the defect most, with chemical potentials, counted from the elements at 0 K, of 0.00 eV for Zr and −3.11 eV for Ac, in equilibrium with elemental Zr, solid AcF₃ (structure by analogy), solid ScF₃ from the Materials Project and solid ScZr₃F₁₅ (structure by analogy). Where the energy is below zero, the defect would form until it had moved the Fermi level. These energies put the crystal 115 meV per atom above its competing phases of other formulas, so it is taken as level with them, which narrows the chemical potentials' range or fixes them.", "At a charge of −1 the defect can capture a hole from the valence-band top, which frees 8.60 eV. Its luminescence isn't settled, since its levels aren't, so these numbers are only for information. The atoms then move, by 1.3 amu^½ Å in mass-weighted distance, and give 0.76 eV to phonons, so the emission peaks at 7.83 eV. Of that relaxation, 0.54 eV is the correction for the cell's size, mostly for the ions' polarisation beyond it. The motion and its forces are only those within the cell. By the forces that set off that motion, the phonons' mean energy is 61 meV, and so the Huang–Rhys factor is 13. That makes the band 0.51 eV wide at half its height in the cold, and 0.56 eV at 300 K. The two states' parabolas cross 20.1 eV up, which is the classical barrier to capture without light. Any error in HSE06's gap passes into these energies.", "At a charge of +1 and −3 at least one starting structure didn't settle, or rearranged the whole cell, and is left out. Where Zr has a partly filled d or f shell, its levels are less sure, since r²SCAN misplaces such a shell.", "These further numbers aren't settled. States at a charge of +1 and −3 aren't counted, since the whole cell rearranged. If they are counted, then by r²SCAN's own states, at +1, 0, −1, −2 and −3, (+1/0) lies 1.49 eV below the conduction-band bottom, and the uncounted state at a charge of −3 misses being stable by 0.37 eV. The formation energy in mid-gap is then −2.84 eV, under the conditions of growth that favour the defect most."]}, "run_times": {"this_property": ["Our DFT code, r²SCAN single point (8 atoms, 4×4×4 k-mesh): 4 s on 4 vCPUs (AMD EPYC).", "Our DFT code, HSE06 single point with band energies (8 atoms, 3×3×3 k-mesh, bands at 4 k-points): 77 s on 16 vCPUs (Intel Xeon).", "Our DFT code, r²SCAN single point with band energies (8 atoms, 5×5×5 k-mesh, bands at 4 k-points): 10 s on 4 vCPUs (AMD EPYC).", "Our DFT code, r²SCAN DFPT Γ-point phonons, permittivity and Born charges with their ground state (8 atoms, 4×4×4 k-mesh): 92 s on 16 vCPUs (Intel Xeon).", "pydefect, finite-size charge corrections, 20 runs: 2 to 3 s each on 4 vCPUs, summing to 47 s.", "Its runs, timed or not, include those on the perfect crystal, and any on an element, but not those behind its hull of competing phases."]}}